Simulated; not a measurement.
{"title": "The residual resistivity of amorphous Al3V", "composition, at.%": {"Al": 75.0, "V": 25.0}, "the perfect crystal": "Al3V (D022), I4/mmm (139)", "series": ["The residual resistivity of amorphous V–Al", "The residual resistivity of Al3V (D022) as it loses its order", "The residual resistivity of amorphous aluminides"], "method": "The Kubo–Greenwood formula, summed by our own script on the levels and velocities of plane-wave PAW DFT in VASP 6.6.1, in PBEsol, r²SCAN and LDA, all on structures that PBEsol relaxed at 400 eV on 2×2×2 k-points. Each method has one self-consistent run on each cell, on 8 other inequivalent k-points, at 400 eV, with a Gaussian smearing of 0.1 eV and the PBE PAW datasets Al and V_pv. The moments are collinear and began parallel, but were free to turn over, and no other magnetic order was tried. Each spin's resistivity is fitted alone, and the two are combined in parallel, as if no spin flipped. PBEsol comes first, since r²SCAN tends to overestimate metals' moments. Since weak moments are easily lost, each run's charge first settled without spin, and moments of 1.2 μB on each V then had 20 steps of plain mixing, before Pulay's. The atoms' relaxation lacked that care, and may have had smaller moments or none. The perfect crystal was run without spin. A periodic cell conducts perfectly by itself, so each one's conductivity, as a mean over directions, was summed with an added scattering rate η of 0.1 to 0.5 eV (a Lorentzian's half width), and fitted to 1/(ρ + aη) + cη. The result is the cells' mean ρ, and the extrapolation is our own. The atoms are at rest, so it leaves out phonons, as well as grain boundaries, surfaces, spin–orbit coupling and localisation beyond the cell.", "structures found by": "Three glasses of 140 atoms in a cube were quenched on the learned potential PET-MAD-XS, which has no spin, with every mass set to 40 u. Each random packing was held at 3200 K for 4 ps, cooled to 960 K at a fixed volume, in 20 ps, and then further at zero pressure. The learned potential PET-MAD relaxed its atoms, and PBEsol then relaxed those and its volume. That is a far faster quench than any real one, and a deposited film may be less dense, differently ordered, partly crystalline or of several phases.", "our tests": "We haven't tested the size of the glass's cell, or the speed of its quench.", "lab check": "This method missed its lab check on glasses. r²SCAN (or PBEsol, for one with moments) was off by a factor of 1.5 on average, where our limit for passing is 1.35, against the measured resistivities of 14 amorphous alloys of transition metals with Si, Al or N. It was too low for 12 of them, and sevenfold too low for the richest in Si. It also put two of Ti with Si in the wrong order, among three pairs that differ only in composition. All were of two elements, only one had N, and none had Cu, Ru, Rh, Ir, B, C, O or two transition metals.", "doubts": ["Its moments began parallel, and its electrons' spins never flip. Unaligned moments or spin–orbit coupling could raise the value. r²SCAN tends to overestimate metals' moments."], "results": {"PBEsol": {"the residual resistivity, in µΩ·cm": 167, "the same from each cell alone, µΩ·cm": [166, 176, 160], "the same from η of 0.2 to 0.6 eV, µΩ·cm": 165, "the same for each spin alone, along the starting moments and against them, as a mean over the cells with spin, µΩ·cm": [330, 330], "states at the Fermi level, per eV and atom": 0.58, "the perfect crystal's states there": 0.21, "energy over the perfect crystal, eV per atom": 0.239, "mean and largest size of an atom's moment, μB": [0.0, 0.21], "each cell's net moment and the sum of its atoms' moments' sizes, μB": [[0.1], [0.1, 0.3]]}, "r²SCAN": {"the residual resistivity, in µΩ·cm": 182, "the same from each cell alone, µΩ·cm": [181, 199, 167], "the same from η of 0.2 to 0.6 eV, µΩ·cm": 179, "the same for each spin alone, along the starting moments and against them, as a mean over the cells with spin, µΩ·cm": [390, 340], "states at the Fermi level, per eV and atom": 0.47, "the perfect crystal's states there": 0.18, "energy over the perfect crystal, eV per atom": 0.273, "mean and largest size of an atom's moment, μB": [0.17, 1.72], "each cell's net moment and the sum of its atoms' moments' sizes, μB": [[8.1, 26.8], [7.6, 27.9], [7.2, 17.7]]}, "LDA": {"the residual resistivity, in µΩ·cm": 167, "the same from each cell alone, µΩ·cm": [166, 175, 159], "the same from η of 0.2 to 0.6 eV, µΩ·cm": 164, "the same for each spin alone, along the starting moments and against them, as a mean over the cells with spin, µΩ·cm": [330, 330], "states at the Fermi level, per eV and atom": 0.59, "the perfect crystal's states there": 0.21, "energy over the perfect crystal, eV per atom": 0.24, "mean and largest size of an atom's moment, μB": [0.0, 0.02], "each cell's net moment and the sum of its atoms' moments' sizes, μB": [[0.0, 0.0], [0.0, 0.0], [0.0, 0.0]]}}, "the methods' range, as % of their mean": 9, "each element's rough share of the states at the Fermi level within the atoms' spheres, in PBEsol, %": {"Al": 14, "V": 86}, "the relaxed cells, in PBEsol": {"density, g/cm³": 3.53, "the perfect crystal's density, g/cm³": 3.8, "swelling over the perfect crystal with as many atoms, % by volume (unsure by 0.5 points or more)": 7.6, "shortest and typical distance from an atom of the first element to the nearest of the second, Å": {"V–V": [2.24, 2.52], "V–Al": [2.44, 2.55], "Al–Al": [2.48, 2.62]}}, "the first cell": {"vectors, Å": [[12.953, 0.0, 0.0], [0.0, 12.953, 0.0], [0.0, 0.0, 12.953]], "atoms, Å": [["Al", 11.42, 3.92, 3.13], ["Al", 2.08, 7.93, 11.94], ["Al", 2.32, 12.17, 11.09], ["Al", 12.92, 12.88, 8.13], ["Al", 0.26, 12.59, 0.98], ["Al", 4.99, 0.47, 1.68], ["Al", 8.15, 4.45, 8.98], ["Al", 11.91, 12.8, 5.47], ["Al", 2.53, 11.87, 8.38], ["Al", 6.94, 5.94, 3.28], ["Al", 12.67, 5.12, 9.53], ["Al", 4.25, 7.69, 0.23], ["Al", 4.51, 7.07, 3.14], ["Al", 2.85, 11.85, 1.01], ["Al", 3.2, 3.35, 5.61], ["Al", 1.92, 9.79, 10.03], ["Al", 6.45, 7.59, 1.36], ["Al", 7.15, 10.24, 9.84], ["Al", 4.0, 11.3, 5.94], ["Al", 11.14, 8.86, 9.1], ["Al", 10.52, 3.95, 0.2], ["Al", 12.95, 6.24, 3.27], ["Al", 10.58, 0.96, 1.36], ["Al", 1.68, 1.3, 4.85], ["Al", 12.93, 0.49, 11.01], ["Al", 5.97, 1.29, 7.77], ["Al", 2.04, 3.95, 10.13], ["Al", 7.22, 1.12, 3.72], ["Al", 2.3, 9.19, 1.44], ["Al", 10.7, 11.01, 7.53], ["Al", 10.11, 1.72, 4.49], ["Al", 9.47, 5.6, 3.98], ["Al", 12.27, 2.86, 5.71], ["Al", 6.88, 11.95, 0.53], ["Al", 8.1, 1.82, 6.35], ["Al", 1.96, 1.62, 12.42], ["Al", 6.4, 2.62, 9.87], ["Al", 0.95, 5.58, 11.93], ["Al", 0.98, 5.21, 5.57], ["Al", 4.06, 0.33, 4.16], ["Al", 8.94, 8.19, 10.51], ["Al", 3.82, 9.93, 3.57], ["Al", 10.6, 12.9, 9.51], ["Al", 8.95, 12.36, 5.29], ["Al", 4.24, 0.39, 9.42], ["Al", 5.92, 8.97, 7.97], ["Al", 3.75, 5.97, 5.65], ["Al", 2.44, 5.05, 7.78], ["Al", 7.77, 5.08, 0.93], ["Al", 8.4, 2.87, 11.73], ["Al", 8.61, 5.52, 11.38], ["Al", 10.31, 6.3, 8.9], ["Al", 10.61, 9.38, 1.5], ["Al", 12.17, 2.3, 9.06], ["Al", 10.76, 1.7, 11.66], ["Al", 2.17, 7.63, 4.02], ["Al", 7.94, 1.42, 1.16], ["Al", 8.98, 10.09, 3.87], ["Al", 8.25, 12.16, 7.92], ["Al", 10.8, 7.99, 4.08], ["Al", 8.78, 5.86, 6.71], ["Al", 6.29, 6.65, 5.8], ["Al", 3.36, 9.41, 7.9], ["Al", 12.08, 10.15, 5.38], ["Al", 9.02, 7.7, 0.11], ["Al", 12.6, 1.1, 3.21], ["Al", 12.84, 7.74, 10.65], ["Al", 8.96, 3.28, 2.59], ["Al", 8.97, 12.03, 2.16], ["Al", 11.35, 5.71, 5.83], ["Al", 6.22, 11.41, 3.36], ["Al", 2.13, 7.11, 9.31], ["Al", 6.22, 6.51, 11.79], ["Al", 2.1, 6.46, 1.39], ["Al", 0.56, 10.2, 12.51], ["Al", 6.94, 10.35, 5.92], ["Al", 7.54, 3.95, 4.92], ["Al", 4.44, 8.55, 5.69], ["Al", 2.15, 3.85, 1.15], ["Al", 10.69, 6.4, 1.63], ["Al", 4.09, 2.46, 10.98], ["Al", 4.37, 2.66, 0.56], ["Al", 3.75, 2.78, 3.1], ["Al", 12.79, 7.08, 7.83], ["Al", 1.49, 11.71, 3.43], ["Al", 8.8, 10.34, 12.4], ["Al", 1.42, 12.03, 6.11], ["Al", 12.41, 10.87, 10.01], ["Al", 8.95, 1.94, 9.07], ["Al", 0.11, 9.18, 2.98], ["Al", 4.76, 12.27, 12.1], ["Al", 12.84, 2.42, 0.98], ["Al", 3.68, 5.17, 12.07], ["Al", 8.42, 8.14, 5.48], ["Al", 10.34, 3.71, 7.51], ["Al", 5.62, 4.38, 7.06], ["Al", 8.72, 0.02, 11.6], ["Al", 11.5, 11.55, 3.03], ["Al", 1.38, 2.5, 7.41], ["Al", 6.6, 12.75, 10.14], ["Al", 6.1, 9.48, 12.1], ["Al", 11.14, 11.77, 12.35], ["Al", 7.1, 6.86, 8.81], ["Al", 5.1, 4.98, 9.74], ["Al", 4.5, 8.06, 10.31], ["V", 11.1, 9.21, 11.79], ["V", 0.98, 3.34, 3.4], ["V", 1.95, 1.46, 9.7], ["V", 12.82, 7.66, 0.43], ["V", 6.32, 1.35, 12.26], ["V", 6.15, 12.82, 5.7], ["V", 2.1, 7.51, 6.7], ["V", 4.46, 6.82, 7.94], ["V", 7.63, 9.78, 1.63], ["V", 6.3, 3.26, 2.33], ["V", 2.14, 1.09, 2.15], ["V", 10.45, 1.01, 7.12], ["V", 8.64, 7.74, 2.7], ["V", 12.71, 3.32, 11.45], ["V", 10.7, 8.19, 6.76], ["V", 5.59, 11.62, 7.94], ["V", 6.08, 3.97, 12.11], ["V", 5.13, 4.5, 4.19], ["V", 0.0, 7.78, 5.38], ["V", 6.52, 8.76, 3.74], ["V", 11.24, 6.06, 11.78], ["V", 0.61, 9.78, 7.6], ["V", 4.56, 10.68, 10.01], ["V", 3.47, 10.05, 12.15], ["V", 4.92, 5.12, 1.41], ["V", 10.48, 4.03, 10.39], ["V", 12.74, 5.0, 1.11], ["V", 1.88, 9.66, 5.46], ["V", 5.58, 2.29, 5.44], ["V", 2.68, 5.12, 3.53], ["V", 3.55, 0.93, 6.8], ["V", 4.97, 10.04, 1.33], ["V", 8.71, 9.13, 8.07], ["V", 3.82, 2.83, 8.32], ["V", 9.65, 10.66, 10.08]]}, "run_times": ["melting and quenching, on the learned potential PET-MAD-XS, 3 runs (140 atoms): 523 to 596 s each on 4 vCPUs (Intel Xeon).", "relaxations with the learned potential PET-MAD, and not DFT, 4 runs (140 to 192 atoms): 20 to 36 s each on 4 vCPUs (AMD EPYC).", "PBEsol test for moments, in VASP, 4 runs (140 to 192 atoms): 497 to 876 s each on 32 vCPUs (AMD EPYC, Intel Xeon).", "PBEsol relaxation, in VASP, 5 runs (140 to 192 atoms): 453 to 2,001 s each on 32 vCPUs (AMD EPYC, Intel Xeon).", "r²SCAN single point with optical matrix elements, in VASP, 6 runs (140 to 192 atoms): 1,862 to 6,471 s each on 32 vCPUs (AMD EPYC, Intel Xeon).", "PBEsol single point with optical matrix elements, in VASP, 6 runs (140 to 192 atoms): 1,176 to 2,707 s each on 32 vCPUs (AMD EPYC, Intel Xeon).", "LDA single point with optical matrix elements, in VASP, 6 runs (140 to 192 atoms): 1,285 to 2,385 s each on 32 vCPUs (AMD EPYC)."]}